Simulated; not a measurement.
{"series": "Permittivity and gap: perovskite BaZrO₃ with 1 La for Ba in 8 formula units, made neutral, in the lowest arrangement found, stress-free", "what_changes": "what makes it neutral", "about": "These values are gathered from the members' own records, and the series may have further members that aren't given here. A pair of members is compared in the methods that have both. The methods disagree on it if two put it in opposite orders, each by more than any stated margin, and it's otherwise too close to tell if one is within that margin. Signs are counted likewise. A percentage is null where the mean size is within the margin. Agreement between methods doesn't show that they're right.", "quantities": [{"quantity": "1000 over the mean static permittivity", "methods_and_checks": ["DFT in VASP at 0 K, in small ordered cells, from structures that the learned potential PET-MAD proposed. Each functional has its own relaxations. A ferroelectric cell's permittivity is that of one frozen domain. So a dopant or strain that makes it more polar can lower it here, and yet raise it at room temperature, by bringing the Curie point nearer. No such permittivity has a check against measurements. Of the checks against measurements that bear on such cells, r²SCAN+rVV10 passed 2 and missed 1, as the members' records say. It missed the check of changes with doping and alloying. A doped cell is one arrangement in one shape of cell, either of which can decide the sign of a change."], "members": [{"member": "1 K for Ba", "note": "Its own record lists a doubt.", "r²SCAN+rVV10": 20.4, "PBEsol": 18.7, "LDA": 22.6}, {"member": "1 Li for Ba", "note": "By formal charges, its ions' shifts give a polarisation in µC/cm² of 6.8 in r²SCAN+rVV10, 7.8 in PBEsol and 8.6 in the LDA. Its own record lists a doubt.", "r²SCAN+rVV10": 16.5, "PBEsol": 14.6, "LDA": 20.2}, {"member": "1 N for O", "note": "By formal charges, its ions' shifts give a polarisation in µC/cm² of 5 in r²SCAN+rVV10, 6.1 in PBEsol and 5.7 in the LDA. Its own record lists a doubt.", "r²SCAN+rVV10": 16.8, "PBEsol": 17.6, "LDA": 16.5}, {"member": "1 Na for Ba", "r²SCAN+rVV10": 19.1, "PBEsol": 17.3, "LDA": 21.5}], "agreement": {"margin": 0.4, "all methods": {"on_each_member's_sign": {"agree": 4, "disagree": 0}, "on_each_pair's_order": {"agree": 4, "disagree": 1, "too_close_to_tell": 1}}, "PBEsol against r²SCAN+rVV10": {"on_each_member's_sign": {"agree": 4, "disagree": 0}, "on_each_pair's_order": {"agree": 4, "disagree": 0, "too_close_to_tell": 2}, "mean_difference": -1.15, "mean_absolute_difference_as_percent_of_the_mean_size": 8.5, "mean_absolute_difference_in_changes_between_members_as_percent_of_their_mean_size": 58.6}, "LDA against r²SCAN+rVV10": {"on_each_member's_sign": {"agree": 4, "disagree": 0}, "on_each_pair's_order": {"agree": 5, "disagree": 0, "too_close_to_tell": 1}, "mean_difference": 2.0, "mean_absolute_difference_as_percent_of_the_mean_size": 11.8, "mean_absolute_difference_in_changes_between_members_as_percent_of_their_mean_size": 87.1}}}, {"quantity": "the permittivity between fields of ±1 MV/cm along the most polarisable axis", "methods_and_checks": ["DFT in VASP at 0 K, in small ordered cells, from structures that the learned potential PET-MAD proposed. Each functional has its own relaxations. For such cells it has no check against measurements. A doped cell is one arrangement in one shape of cell, either of which can decide the sign of a change."], "members": [{"member": "1 K for Ba", "note": "Its own record lists a doubt.", "r²SCAN+rVV10": 47.3, "PBEsol": 54.0, "LDA": 44.3}, {"member": "1 Li for Ba", "note": "The field switches it in PBEsol. Its own record lists a doubt.", "r²SCAN+rVV10": 78.8, "PBEsol": 108.0, "LDA": 79.2}, {"member": "1 N for O", "note": "The field switches it in PBEsol. Its own record lists a doubt.", "r²SCAN+rVV10": 58.6, "PBEsol": 71.4, "LDA": 60.8}, {"member": "1 Na for Ba", "r²SCAN+rVV10": 62.2, "PBEsol": 69.8, "LDA": 49.4}], "agreement": {"margin": 2.4, "all methods": {"on_each_member's_sign": {"agree": 4, "disagree": 0}, "on_each_pair's_order": {"agree": 5, "disagree": 1}}, "PBEsol against r²SCAN+rVV10": {"on_each_member's_sign": {"agree": 4, "disagree": 0}, "on_each_pair's_order": {"agree": 5, "disagree": 0, "too_close_to_tell": 1}, "mean_difference": 14.1, "mean_absolute_difference_as_percent_of_the_mean_size": 22.8, "mean_absolute_difference_in_changes_between_members_as_percent_of_their_mean_size": 74.1}, "LDA against r²SCAN+rVV10": {"on_each_member's_sign": {"agree": 4, "disagree": 0}, "on_each_pair's_order": {"agree": 5, "disagree": 1}, "mean_difference": -3.3, "mean_absolute_difference_as_percent_of_the_mean_size": 7.5, "mean_absolute_difference_in_changes_between_members_as_percent_of_their_mean_size": 49.3}}}, {"quantity": "the gap, in eV", "methods_and_checks": ["DFT in VASP at 0 K, in small ordered cells, from structures that the learned potential PET-MAD proposed. Each functional has its own relaxations, but for the hybrids and any G₀W₀, which are on the r²SCAN+rVV10 structures. Of the checks against measurements that bear on such cells, HSE06 passed 1 and missed none, as the members' records say. A doped cell is one arrangement in one shape of cell, either of which can decide the sign of a change."], "members": [{"member": "1 K for Ba", "note": "Its own record lists a doubt.", "r²SCAN+rVV10": 3.88, "PBEsol": 3.36, "LDA": 3.39, "HSE06": 4.9, "dielectric-dependent hybrid": 5.22}, {"member": "1 Li for Ba", "note": "Its own record lists a doubt.", "r²SCAN+rVV10": 3.91, "PBEsol": 3.39, "LDA": 3.42, "HSE06": 4.93, "dielectric-dependent hybrid": 5.27}, {"member": "1 N for O", "note": "Its own record lists a doubt.", "r²SCAN+rVV10": 2.94, "PBEsol": 2.46, "LDA": 2.39, "HSE06": 3.86, "dielectric-dependent hybrid": 4.14}, {"member": "1 Na for Ba", "r²SCAN+rVV10": 3.94, "PBEsol": 3.41, "LDA": 3.44, "HSE06": 4.97, "dielectric-dependent hybrid": 5.29}], "agreement": {"margin": 0.02, "all methods": {"on_each_member's_sign": {"agree": 4, "disagree": 0}, "on_each_pair's_order": {"agree": 5, "disagree": 0, "too_close_to_tell": 1}}, "PBEsol against r²SCAN+rVV10": {"on_each_member's_sign": {"agree": 4, "disagree": 0}, "on_each_pair's_order": {"agree": 5, "disagree": 0, "too_close_to_tell": 1}, "mean_difference": -0.512, "mean_absolute_difference_as_percent_of_the_mean_size": 14.0, "mean_absolute_difference_in_changes_between_members_as_percent_of_their_mean_size": 5.0}, "LDA against r²SCAN+rVV10": {"on_each_member's_sign": {"agree": 4, "disagree": 0}, "on_each_pair's_order": {"agree": 5, "disagree": 0, "too_close_to_tell": 1}, "mean_difference": -0.507, "mean_absolute_difference_as_percent_of_the_mean_size": 13.8, "mean_absolute_difference_in_changes_between_members_as_percent_of_their_mean_size": 6.3}, "HSE06 against r²SCAN+rVV10": {"on_each_member's_sign": {"agree": 4, "disagree": 0}, "on_each_pair's_order": {"agree": 6, "disagree": 0}, "mean_difference": 0.997, "mean_absolute_difference_as_percent_of_the_mean_size": 27.2, "mean_absolute_difference_in_changes_between_members_as_percent_of_their_mean_size": 10.9}, "dielectric-dependent hybrid against r²SCAN+rVV10": {"on_each_member's_sign": {"agree": 4, "disagree": 0}, "on_each_pair's_order": {"agree": 5, "disagree": 0, "too_close_to_tell": 1}, "mean_difference": 1.31, "mean_absolute_difference_as_percent_of_the_mean_size": 35.8, "mean_absolute_difference_in_changes_between_members_as_percent_of_their_mean_size": 16.2}}}]}